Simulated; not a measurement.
{"formula": "FeAsS", "space_group": "Pmn2_1", "property": "Bader charges", "method": {"name": "r²SCAN, with Bader's analysis of the density", "program": "our DFT code", "known_error": "In our tests on over 100 crystals, our DFT code's and VASP's mean charges of an element differed by 0.01 e in the median, and by about 0.3 e at most, in perchlorates, where our DFT code's match a calculation with all the electrons."}, "notes": ["A Bader charge is not an oxidation state: in a salt it's usually smaller, and in an alloy it also counts how the atoms share the space.", "Our own script averages the atoms' charges, and gives any maximum of the density on a bond between two like atoms of a non-metal or metalloid to those atoms.", "Electrons between the atoms, as in an electride, count as an atom's unless the density has a maximum there.", "The remaining notes are on the crystal's structure and ground state.", "r²SCAN can give a metal moments that are too large, or that the real one lacks, and can choose the wrong order."], "caution": "The crystal's structure or ground state is in some doubt; see the notes after the results.", "structure": {"cell": {"a": 3.235, "b": 5.696, "c": 4.794}, "sites": [["Fe", "2a", 0, 0.2365, 0], ["As", "2a", 0, 0.6174, 0.1851], ["S", "2a", 0, 0.8789, 0.807]], "relaxed_in": "r²SCAN", "starting_structure": "a calculated one from the Open Quantum Materials Database"}, "values": {"mean_charges_e": {"Fe": 0.61, "As": 0.03, "S": -0.64}, "mean_basin_volumes_Å3": {"Fe": 10.0, "As": 17.1, "S": 17.1}}, "ground_state": {"method": "r²SCAN", "program": "our DFT code", "energy_above_hull_meV_per_atom": 15, "magnetic_order": "antiferromagnetic"}, "notes_on_the_results": {"notes": ["The remaining notes are on the crystal's structure and ground state.", "Another structure of this formula, a measured one (COD 9016639) in space group P2_1/c, lies 10 meV per atom below the crystal."]}, "run_times": {"this_property": ["Our DFT code, r²SCAN single point with Bader charges (6 atoms, 1,008 k-points, spin-polarised): 1.7 min on 16 vCPUs (Intel Xeon)."]}}